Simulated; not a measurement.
{"formula": "Bi6TeO12", "space_group": "R-3", "property": "large polarons", "method": {"name": "r²SCAN, by Fröhlich's model and Feynman's solution of it, from the band masses, the Born charges and the vibrations at Γ", "program": "dft", "known_error": "In our tests on six simple semiconductors and halides, the electrons' coupling lay within 20% of the value that follows from measurements in five (listed by Devreese, arXiv:cond-mat/0004497) and was half of it in CuCl (whose measured phonon we took from memory), and holes, edges of d or f bands and compounds of Pb, Bi or Po weren't tested."}, "notes": ["Spin–orbit coupling is left out. Where an edge is made of the levels of Bi or Te, other than s levels, it can change that carrier's mass severalfold, and the other values change with the mass.", "Masses are in electron masses, at the polar phonons' energy from each band edge, and α is the Fröhlich coupling. The model leaves out short-range forces, which can trap a carrier whatever its α.", "Here k is in the reciprocal vectors of the cell that is given.", "The remaining notes are on the crystal's structure and ground state.", "With spin–orbit coupling a gap in r²SCAN is usually too narrow, so it needn't be nearer the real one than the gap without."], "values": {"electron_frohlich_coupling": 2.71, "electron_polaron_binding_meV": 147, "electron_polaron_mass_m_e": 2.3, "hole_frohlich_coupling": 3.34, "hole_polaron_binding_meV": 184, "hole_polaron_mass_m_e": 4.5, "mean_longitudinal_polar_phonon_meV": 53}, "structure": {"cell": {"a": 10.501, "c": 9.341}, "sites": [["Bi", "18f", 0.0459, 0.236, 0.6573], ["Te", "3a", 0, 0, 0], ["O", "18f", 0.0413, 0.1704, 0.8846], ["O", "18f", 0.0386, 0.1999, 0.3895]], "relaxed_in": "r²SCAN", "starting_structure": "a calculated one from the Open Quantum Materials Database"}, "ground_state": {"method": "r²SCAN", "program": "dft", "energy_above_hull_meV_per_atom": 12, "magnetic_order": "none"}, "notes_on_the_results": {"notes": ["ε∞ is 5.47 and ε₀ is 25.9, and 1/ε∞ − 1/ε₀, as a mean over directions, is 0.143. The longitudinal polar modes that screen most lie between 24 and 84 meV. One mean stands for them only roughly.", "Electrons, at a point near k = (0.72, −0.61, 0.47): the conductivity mass is 1.1, and α uses ⟨√m⟩² = 1.3. Summed over the polar modes, α is 2.71, and with a mean phonon of 52 meV the length √(ħ/2mω) is 7.5 Å. The polaron is bound by 147 meV, and its mass is 2.3. With the band's anisotropy, the coupling adds to the polaron's mass, to first order, as α = 3.47 would in a round band. By direction and band, the masses run from about 0.49 to 4.2 or more, so one mass stands for them only roughly.", "Holes, at a point near k = (0.89, −0.12, 0.03): the conductivity mass is 1.8, and α uses ⟨√m⟩² = 2.0. Summed over the polar modes, α is 3.34, and with a mean phonon of 52 meV the length √(ħ/2mω) is 6.0 Å. The polaron is bound by 184 meV, and its mass is 4.5. With the band's anisotropy, the coupling adds to the polaron's mass, to first order, as α = 4.10 would in a round band. By direction and band, the masses run from about 1.1 to 8.9 or more, so one mass stands for them only roughly. The band is no ellipsoid, and by a rough estimate its warping could change the polaron's mass by a tenth to a fifth.", "Each band within 0.12 eV of an edge is calculated out to 0.4 Å⁻¹ from it, and interpolated smoothly between the calculated directions. The conductivity mass is from the carriers' mean squared speed in those bands, by Boltzmann's weights. Their kT is set to two fifths of the phonons' energy, so that a parabolic band's current would be carried at that energy.", "For the coupling and the range of masses, a band is taken as a parabola in each direction, which understates α and the polaron's mass where it flattens further out. Where it doesn't reach the phonons' energy, the parabola is fitted where it comes nearest to that, and is rough. In the coupling, a split-off band counts by its Boltzmann factor at 300 K, or is left out if it's over 0.04 eV away and flat in some direction. A polaron's mass is the conductivity mass times the factor that Feynman's whole solution gives for the ellipsoid that best fits its band.", "The remaining notes are on the crystal's structure and ground state.", "Without spin–orbit coupling, a wide gap in r²SCAN of an oxide of Bi is typically within about 10% of the measured edge of absorption."]}, "run_times": {"this_property": ["r²SCAN DFPT Γ-point phonons, permittivity and Born charges with their ground state (19 atoms, 54 k-points, 96-point k-mesh for the field's response in a reduced basis): 5.3 min on 16 vCPUs (AMD EPYC).", "r²SCAN single point with band energies, 2 runs (19 atoms, 54 k-points): 23 s (bands at 393 k-points) and 56 s (bands at 392 k-points) on 16 vCPUs.", "r²SCAN single point with band energies (19 atoms, 54 k-points, bands at 1 k-point): 5 s on 4 vCPUs (AMD EPYC).", "Together these used 1.8 vCPU-hours."]}}